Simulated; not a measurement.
{"formula": "AgI", "space_group": "F-43m", "property": "relaxed structure and ground state", "method": {"name": "HSEsol", "program": "dft", "in_general": "The crystal is relaxed with density functional theory in a plane-wave PAW code, using HSEsol, a hybrid of PBEsol with a quarter of exact exchange at short range, with spin. DFT starts from a learned potential's guess (PET-MAD or PET-OMat) where that lies near the starting structure, and from the starting structure too where the guess goes far. A few collinear magnetic orders are tried wherever a moment survives, and the relaxation keeps the starting symmetry unless such an order lowers it. All this is at 0 K, for perfectly ordered crystals, without zero-point energy, spin–orbit coupling, a Hubbard U or long-range dispersion forces. Here r²SCAN relaxes each crystal first and searches its magnetic orders. HSEsol then relaxes it again on a coarser k-mesh, and its energy is corrected to the usual mesh by the change that r²SCAN shows between the two. In HSE06, where we tested it, that leaves an error of about 2 meV per atom in an insulator, and up to 20 in a metal. Where both functionals give a crystal no moments and a gap of over 0.15 eV, and r²SCAN shows that the coarser mesh displaces its structure, that is corrected in the same way.", "caveats": ["Spin–orbit coupling, which is left out, may narrow this gap. In our tests on 207 iodides, pooled over methods from PBE and r²SCAN to hybrids and G₀W₀, it took 0.2 eV off the gap in the median, and up to 0.5.", "HSEsol keeps HSE06's screening length, which HSE06's authors chose partly by its agreement with 13 solids' measured band gaps, and this crystal may have been among them."]}, "values": {"volume_Å3_per_atom": 34.26, "density_g_per_cm3": 5.69, "formation_energy_eV_per_atom": -0.364, "band_gap_eV": 2.35, "least_direct_gap_eV": 2.35, "magnetic_order": "none"}, "structure": {"cell": {"a": 6.495}, "sites": [["Ag", "4a", 0, 0, 0], ["I", "4c", 0.25, 0.25, 0.25]], "relaxed_in": "HSEsol", "starting_structure": "a measured one from the Crystallography Open Database", "before_relaxation": {"space_group": "F-43m", "cell": {"a": 6.499}, "sites": [["Ag", "4a", 0, 0, 0], ["I", "4c", 0.25, 0.25, 0.25]]}}, "measured": ["Measured at an unlisted temperature: a = 6.499 Å (Hull and Keen, Physical Review B, 1999; COD 9011693). The relaxed volume is 0.2% smaller."], "notes_on_the_results": {"notes": ["Relaxed AgI: space group F-43m, 2 atoms in the primitive cell, 34.26 Å³ per atom, 5.69 g/cm³", "Neighbours: Ag has 4 I at 2.81 Å [AgI₄ tetrahedron]. I has 4 Ag at 2.81 Å.", "Formation energy: −0.364 eV per atom, from fcc Ag (space group Fm-3m) and solid I₂ (space group Cmce).", "Magnetism: no moments.", "r²SCAN had relaxed the crystal to 35.55 Å³ per atom.", "Band gap (HSEsol): 2.35 eV, direct, at Γ. Spin–orbit coupling, which is left out, may narrow this gap. In our tests on 207 iodides, pooled over methods from PBE and r²SCAN to hybrids and G₀W₀, it took 0.2 eV off the gap in the median, and up to 0.5. On this structure r²SCAN's gap is 1.82 eV, and direct."]}, "run_times": {"this_calculation": ["r²SCAN single point, 3 runs (2 atoms): from 2 s (4×4×4 k-mesh) to 3 s (8×8×8 k-mesh) on 4 vCPUs (AMD EPYC), summing to 8 s.", "r²SCAN relaxation, 2 runs (2 atoms, 3 steps): 4 s (8×8×8 k-mesh) and 7 s (5×5×5 k-mesh) on 4 vCPUs.", "HSEsol relaxation (2 atoms, 4×4×4 k-mesh, 4 steps): 11 s on 16 vCPUs (AMD EPYC).", "r²SCAN single point with band energies, 2 runs (2 atoms, 5×5×5 k-mesh): 1 s (bands at 2 k-points) and 3 s (bands at 47 k-points) on 4 vCPUs.", "HSEsol single point (2 atoms, 5×5×5 k-mesh): 6 s on 16 vCPUs (Intel Xeon).", "Together these used 6.1 vCPU-minutes."]}}